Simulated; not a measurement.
{"title": "Li dissolved in WSi₂", "series": ["Guests in WSi₂, between the sites", "Guests in WSi₂, on the Si site", "Guests in WSi₂, on the W site", "Li in silicides, between the sites", "Li in silicides, on a metal's site", "Li in silicides, on a non-metal's site"], "method": "Plane-wave PAW DFT in our DFT code, in a neutral periodic cell of the ideal crystal, of fixed size, at 0 K, with no zero-point energy or spin–orbit coupling. The learned potential PET-OMat-S 1.0 proposed starting structures, and gives none of the values. r²SCAN relaxed them with quicker settings: a 2×2×2 k-mesh, a smearing of 0.2 eV, coarser grids, larger cores for a host's late metals, and plane waves that fade out around 390 eV. r²SCAN's energies are single points at those structures, on a 5×5×5 mesh (interpolated from a coarser one) with that cutoff at 390 eV and a search for lower electronic and magnetic states, and are extrapolated from a smearing of 0.1 eV to none. PBEsol, RPBE and optB86b-vdW gave single points on the coarse mesh, with spin only where r²SCAN has moments and with those structures stretched to each one's own lattice, and take r²SCAN's correction for the mesh.", "definitions": "A solution energy is that of putting one guest atom in the crystal, and is positive where that costs energy. The guest comes from body-centred cubic Li. A removed host atom goes to a reservoir at either of two limits. Each is where the host meets that pure element (body-centred cubic W; diamond-cubic Si) or, if that comes first, where the other element's vacancies cost nothing. Each method has its own limits, which are named as in r²SCAN. These are outer bounds, which ignore antisites, the host's other compounds and any that the guest would form. A relaxation volume is by how much the defect would swell the crystal at a fixed shape (which the bulk modulus also assumes), from the cell's pressure. The strain energy is roughly what that swelling would take off the solution energy, and hasn't been taken off. A route's highest saddle includes the making of any vacancy, and so is its activation energy in equilibrium, along its easiest direction. Routes and sites that aren't listed aren't compared, and may be lower.", "known_errors": "These solution energies haven't been checked against measurements. Interstitials' barriers in compounds haven't been checked against measurements. In compounds, activation energies were on average 51% off the measured ones, and 9 of 10 were too high. That misses our mark for the values. In tests, a final mesh 1.6 times as dense moved 9 solution energies by 0.03 eV on average (0.9% of their size, and 0.06 eV at most). Cells of twice the size moved 15 solution energies by 0.05 eV on average (1.4% of their size, and 0.19 eV at most). VASP in our DFT code's place moved 9 solution energies by 0.01 eV on average (0.3% of their size, and 0.03 eV at most).", "doubts": ["Some of these results are doubtful; see the notes after them."], "host": {"name": "WSi₂", "structure": "tetragonal MoSi₂ type", "space_group": "I4/mmm (139)", "r²SCAN lattice constants, Å": [3.212, 3.212, 7.804], "r²SCAN bulk modulus, GPa": 234, "supercell": "192 sites, at least 15.03 Å from their images", "formation energy, eV per atom": {"r²SCAN": -0.31, "PBEsol": -0.45, "RPBE": -0.3, "optB86b-vdW": -0.31}, "r²SCAN mean Bader charges, e": {"W": 0.09, "Si": -0.04}, "r²SCAN chemical potentials, in eV from the pure elements'": {"W-rich": {"W": 0.0, "Si": -0.47}, "Si-rich": {"W": -0.94, "Si": 0.0}}}, "sites": {"on the W site": {"solution energy, eV": {"against pure W": {"r²SCAN": 2.34, "PBEsol": 2.16, "RPBE": 2.0, "optB86b-vdW": 1.99}, "W-rich": {"r²SCAN": 2.34, "PBEsol": 2.16, "RPBE": 2.0, "optB86b-vdW": 1.99}, "Si-rich": {"r²SCAN": 1.41, "PBEsol": 0.82, "RPBE": 1.09, "optB86b-vdW": 1.07}}, "agreement": "r²SCAN, PBEsol, RPBE and optB86b-vdW put its value against pure W from 1.99 to 2.34 eV, a spread of 15% of r²SCAN's value.", "in r²SCAN": {"guest's nearest atoms' distances, Å": {"Si": [2.61, 2.61, 2.61, 2.61, 2.61, 2.61, 2.62, 2.62, 2.62, 2.62], "W": [3.19, 3.19, 3.2, 3.2]}, "guest's Bader charge, e": 0.84, "guest's Bader volume, Å³": 2.9, "guest's moment, μB": 0.0, "relaxation volume, Å³": 1.2, "those distances in the perfect crystal, Å": {"Si": [2.61, 2.61, 2.61, 2.61, 2.61, 2.61, 2.61, 2.61, 2.61, 2.61], "W": [3.21, 3.21, 3.21, 3.21]}, "guest's distance from the site, Å": 0.0, "largest move of a host atom, Å": 0.02, "strain energy of the fixed cell, eV": 0.0, "atoms around the guest (x y z from it, Å)": "Si -1.61 -1.61 1.28; Si -1.61 -1.61 -1.28; Si -1.61 1.61 1.28; Si -1.61 1.61 -1.28; Si 1.62 -1.61 -1.28; Si 1.62 -1.61 1.28; Si 1.61 1.61 1.28; Si 1.61 1.61 -1.28; Si 0.00 0.00 2.62; Si 0.00 0.00 -2.62; W -3.19 0.00 0.00; W 0.00 -3.19 0.00; W 0.00 3.20 0.00; W 3.20 0.00 0.00"}}, "on the Si site": {"solution energy, eV": {"against pure Si": {"PBEsol": 0.93, "RPBE": 0.63, "optB86b-vdW": 0.63}, "W-rich": {"PBEsol": 0.26, "RPBE": 0.17, "optB86b-vdW": 0.17}, "Si-rich": {"PBEsol": 0.93, "RPBE": 0.63, "optB86b-vdW": 0.63}}, "in r²SCAN": {"guest's nearest atoms' distances, Å": {"Si": [2.47, 2.56, 2.56, 2.56, 2.56, 3.15, 3.15, 3.16, 3.16], "W": [2.67, 2.68, 2.68, 2.68, 2.69]}, "guest's Bader charge, e": 0.82, "guest's Bader volume, Å³": 2.7, "guest's moment, μB": 0.0, "relaxation volume, Å³": 0.3, "those distances in the perfect crystal, Å": {"Si": [2.58, 2.63, 2.63, 2.63, 2.63, 3.21, 3.21, 3.21, 3.21], "W": [2.61, 2.61, 2.61, 2.61, 2.61]}, "guest's distance from the site, Å": 0.01, "largest move of a host atom, Å": 0.09, "strain energy of the fixed cell, eV": 0.0, "atoms around the guest (x y z from it, Å)": "Si 0.00 0.00 2.47; Si -1.55 -1.55 -1.32; Si -1.55 1.55 -1.32; Si 1.55 -1.55 -1.32; Si 1.55 1.55 -1.32; W -1.65 -1.65 1.31; W -1.65 1.65 1.31; W 1.65 -1.65 1.31; W 1.65 1.65 1.31; W 0.00 0.00 -2.69; Si -3.15 0.00 -0.01; Si 0.00 -3.15 -0.01; Si 0.00 3.16 -0.01; Si 3.16 0.00 -0.01"}}, "added, as an interstitial": {"solution energy, eV": {"r²SCAN": 3.61, "PBEsol": 3.52, "RPBE": 3.53, "optB86b-vdW": 3.41}, "agreement": "r²SCAN, PBEsol, RPBE and optB86b-vdW put it from 3.41 to 3.61 eV, a spread of 6% of r²SCAN's value.", "in r²SCAN": {"form": "The guest lies off the sites, 1.74 Å from the nearest.", "guest's nearest atoms' distances, Å": {"Si": [2.0, 2.0, 2.0, 2.0], "W": [2.53, 2.53, 2.53, 2.53]}, "guest's Bader charge, e": 0.72, "guest's Bader volume, Å³": 2.1, "guest's moment, μB": 0.0, "relaxation volume, Å³": 10.3, "atoms around the guest (x y z from it, Å)": "Si 0.00 1.87 -0.73; Si 0.00 -1.87 -0.72; Si -1.87 0.00 0.73; Si 1.87 0.00 0.73; W -1.62 0.00 -1.94; W 1.62 0.00 -1.94; W 0.00 1.62 1.94; W 0.00 -1.62 1.94", "strain energy of the fixed cell, eV": 0.03}}}, "compared": {"W-rich": {"lowest of these sites": {"r²SCAN": "Si site", "PBEsol": "Si site", "RPBE": "Si site", "optB86b-vdW": "Si site"}, "each route's highest saddle over the guest on its lowest site, eV": {"as an interstitial": {"r²SCAN": 5.7, "PBEsol": 5.52, "RPBE": 5.48, "optB86b-vdW": 5.4}, "by Si vacancies": {"r²SCAN": 2.57, "PBEsol": 2.5, "RPBE": 2.15, "optB86b-vdW": 2.27}}, "lowest of these routes": {"r²SCAN": "by Si vacancies", "PBEsol": "by Si vacancies", "RPBE": "by Si vacancies", "optB86b-vdW": "by Si vacancies"}}, "Si-rich": {"lowest of these sites": {"r²SCAN": "Si site", "PBEsol": "W site", "RPBE": "Si site", "optB86b-vdW": "Si site"}, "each route's highest saddle over the guest on its lowest site, eV": {"as an interstitial": {"r²SCAN": 5.23, "PBEsol": 4.95, "RPBE": 5.03, "optB86b-vdW": 4.94}, "by Si vacancies": {"r²SCAN": 3.03, "PBEsol": 3.27, "RPBE": 2.6, "optB86b-vdW": 2.73}}, "lowest of these routes": {"r²SCAN": "by Si vacancies", "PBEsol": "by Si vacancies", "RPBE": "by Si vacancies", "optB86b-vdW": "by Si vacancies"}}}, "notes_on_the_results": {"doubts": ["In r²SCAN the guest and a vacancy on the Si sites still repel by 0.59 eV when 4.51 Å apart. If that comes from the cell's size, that site's solution, binding and activation energies are off by up to as much.", "The route as an interstitial has doubts, which its own record lists.", "The route by Si vacancies has doubts, which its own record lists."]}, "run_times": ["r²SCAN relaxation of the perfect supercell, in our DFT code (192 atoms): 130 s on 16 vCPUs (AMD EPYC).", "r²SCAN single points at the full cutoff, on the fine mesh with a search for lower electronic states, and on the coarse mesh, in our DFT code, 7 runs (192 to 193 atoms): 619 to 2,137 s each on 32 vCPUs (AMD EPYC, Intel Xeon).", "single points in PBEsol, RPBE, optB86b-vdW, in our DFT code, 4 runs (192 to 193 atoms): 189 to 4,055 s each on 8 vCPUs (AMD EPYC, Intel Xeon).", "relaxations of a reference crystal or molecule in each functional, in our DFT code, 8 runs (1 to 8 atoms): 4 to 53 s each on 8 vCPUs (AMD EPYC).", "a search for single sites' forms with the learned potential PET-OMat-S 1.0, which only proposes structures, 2 runs (192 atoms): 108 to 123 s each on 4 vCPUs (AMD EPYC).", "r²SCAN relaxations of one site, in our DFT code, 2 runs (192 atoms): 211 to 267 s each on 8 vCPUs (AMD EPYC).", "a search for forms and paths with the learned potential PET-OMat-S 1.0, which only proposes structures (193 atoms): 9,729 s on 8 vCPUs (AMD EPYC).", "a stretch of the search for the lowest path, which is many r²SCAN relaxations and elastic bands, in our DFT code, 6 runs (193 atoms): 6 to 6,291 s each on 16 vCPUs (AMD EPYC, Intel Xeon)."]}